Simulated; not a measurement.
{"formula": "Ca3SeO6", "space_group": "R-3", "property": "relaxed structure and formation energy", "method": {"name": "r²SCAN", "program": "dft", "known_error": "On oxides and halides in our tests, it missed measured formation enthalpies by 0.07 eV per atom and volumes by 1% on average. Its competing phases and elements may have used any of our builds. Put on one zero, their energies agreed within 0.13 meV per atom in nine of ten, but about one magnetic run in fifty ended in another state."}, "notes": ["A learned potential took the relaxation's first steps, and DFT finished it. No distortion of lower symmetry was looked for, except any that an order of spins or orbitals brings, so the crystal may be unstable against one.", "The hull is built from a list of measured and predicted phases of these elements, in the same method. Most of those were relaxed by a learned potential and then loosely by DFT, which in a few left the potential's cell as it was.", "A label such as Se1 counts that element's sites, in the structure's order.", "The formation energy is relative to fcc Ca, trigonal Se and O₂ molecules.", "The gap in r²SCAN is typically 20 to 30% too narrow, by our tests."], "structure": {"cell": {"a": 9.181, "c": 10.778}, "sites": [["Ca", "18f", 0.0391, 0.2689, 0.2072], ["Se", "3a", 0, 0, 0], ["Se", "3b", 0, 0, 0.5], ["O", "18f", 0.026, 0.1716, 0.9016], ["O", "18f", 0.0264, 0.1768, 0.4063]], "relaxed_in": "r²SCAN", "before_relaxation": {"source": "a calculated one from the Alexandria database", "space_group": "R-3", "cell": {"a": 9.278, "c": 10.925}, "sites": [["Ca", "18f", 0.0389, 0.2679, 0.2076], ["Se", "3a", 0, 0, 0], ["Se", "3b", 0, 0, 0.5], ["O", "18f", 0.0264, 0.1724, 0.9009], ["O", "18f", 0.0275, 0.1786, 0.4064]]}}, "values": {"formation_energy_eV_per_atom": -2.349, "energy_above_hull_meV_per_atom": 28, "cohesive_energy_eV_per_atom": 4.93, "band_gap_eV": 2.99, "gap_is_direct": false, "least_direct_gap_eV": 3.25, "density_g_per_cm3": 3.74, "volume_Å3_per_atom": 13.11, "magnetic_order": "none", "dimensions_of_bonding": 3, "is_polar": false, "nearest_neighbours_Å": {"Se–O": 1.81, "Ca–O": 2.29}, "neighbours": {"Ca": "6 O at 2.29 to 2.44 Å", "Se1": "6 O at 1.81 Å [SeO₆ octahedron]", "Se2": "6 O at 1.82 Å [SeO₆ octahedron]", "O1": "1 Se at 1.81 Å and 3 Ca (1 at 2.30, 1 at 2.33 and 1 at 2.35 Å)", "O2": "1 Se at 1.82 Å and 3 Ca (1 at 2.29, 1 at 2.35 and 1 at 2.44 Å)"}, "shortest_distances_of_other_pairs_Å": {"Ca–Ca": 3.39}, "lowest_mixture_of_other_formulas": [{"formula": "CaSeO4", "space_group": "Cmce", "share_of_atoms": 0.6, "formation_energy_eV_per_atom": -1.815, "structure_is_from": "the Materials Project"}, {"formula": "CaO", "space_group": "Fm-3m", "share_of_atoms": 0.4, "formation_energy_eV_per_atom": -3.219, "structure_is_from": "the Materials Project"}], "energy_above_that_mixture_meV_per_atom": 28}, "notes_on_the_results": {"notes": ["Through its 6 O, Ca shares edges with 4 Ca and 2 Se, and corners with 4 Ca (Ca–O–Ca 110 to 117°) and 2 Se. Through its 6 O, each Se shares edges with 6 Ca, and corners with 6 Ca.", "Another structure of this formula, one built by analogy with a form of Ca₃TeO₆, in space group P2_1/c, lies 18 meV per atom below the crystal. That structure has a formation energy of −2.367 eV per atom and 12.1 Å³ per atom, and is listed with 20 atoms in its primitive cell. On its own mesh of k-points, that structure's gap is 3.5 eV in r²SCAN.", "No moments survive from a start with parallel spins.", "The band gap is indirect, from the zone-boundary point k = (0.5, 0.5, 0) to Γ. The least direct gap lies at Γ. Here k is in the reciprocal axes of the conventional cell."]}, "run_times": {"relaxation_and_ground_state": ["The learned potential PET-MAD, first guess at the structure, which DFT may not use (20 atoms): 16 s on 4 vCPUs (AMD EPYC).", "r²SCAN single point (20 atoms, 54 k-points, spin-polarised): 45 s on 4 vCPUs (AMD EPYC).", "r²SCAN single point (20 atoms, 160 k-points): 8 s on 16 vCPUs (AMD EPYC).", "r²SCAN relaxation (20 atoms, 54 k-points, 5 steps): 6 s on 16 vCPUs (AMD EPYC).", "r²SCAN single point with band energies (20 atoms, 54 k-points, bands at 62 k-points): 9 s on 16 vCPUs (AMD EPYC).", "r²SCAN single point with band energies (20 atoms, 54 k-points, bands at 25 k-points): 12 s on 4 vCPUs (AMD EPYC).", "Together these used 11 vCPU-minutes."]}}